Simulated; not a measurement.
{"property": "segregation of a dopant, solute or vacancy to a planar fault", "host": "Ir", "host_structure": "fcc", "fault": "coherent twin boundary on (1 1 1)", "guest": "Co on a site of Ir", "series": ["Guests on sites of Ir at the coherent twin boundary on (1 1 1) in fcc Ir"], "definition": "A segregation energy is that of the cell with the guest at a site, less that with it at the reference, 8.9 Å from the fault's middle. A negative one means that the fault binds the guest.", "method": "r²SCAN, with plane waves and PAW, in a fixed periodic cell of 192 sites, in which the faults lie 18 Å apart and the guest 9.4 Å from its images. The learned potential PET-MAD, which knows no charge, relaxed 15 starts, with the guest or its neighbours pushed off each site. r²SCAN relaxed every atom, from each ideal site, keeping each start's symmetry. The plane waves faded out smoothly about a cutoff of 570 eV, with Gaussian smearing of 0.2 eV, and energies are taken to zero width. It was relaxed on 4×4×1 k-points, and its energy is on 7×7×2. The DFT code's search for lower electronic states ran on each final structure, on the coarser mesh, and included magnetic ones. PBEsol and RPBE repeated the main sites as single points on r²SCAN's structures, at 390 and 390 eV. The structures were scaled by 0.996 for PBEsol and 1.011 for RPBE, which brings the pure host to that functional's own volume. There is no spin–orbit coupling, and no vibration or temperature. Neighbours are listed out to 3.32 Å, or to 1.22 times the nearest one's distance if that is more.", "known_errors": "No segregation energy has been checked directly. The changes that they imply in an intrinsic fault's energy missed their check against four measured alloys of Cu and Ag, with 5 to 10% of solute: all fell, as measured, but the median error was 75% (8 mJ/m²), and the three of Cu fell too far. Wider or longer cells, or denser k-meshes, moved the energies of ten substitutional solutes in nonmagnetic elemental metals by 0.005 eV (5%) on average, and at most by 0.02. Larger cells weren't tried in compounds. A search with three times the starts and no symmetry changed one of 13 cases drawn at random, none of them an interstitial, by over 0.01 eV. That was Ni in TiN, by 0.06, which can leave its site in several directions. A metal's expansion is an estimate, corrected by the finer mesh's stress and a guessed stiffness, and can differ by 0.05 Å from its relaxed structure's.", "doubts": ["Some of these results are doubtful; see the notes after them."], "segregation_energy_on_the_site_nearest_the_fault's_middle_eV": {"r2SCAN": -0.087, "PBEsol": -0.121, "RPBE": -0.111}, "agreement": "The methods agree on the sign. They span 0.034, or 32% of their mean size.", "sites": [{"height_ang": 0.0, "segregation_energy_eV": {"r2SCAN": -0.087, "PBEsol": -0.121, "RPBE": -0.111}, "r2SCAN": {"without_the_guest": {"stacking": "hexagonal", "neighbours_ang": "6 Ir at 2.719, 6 Ir at 2.727", "bader_charge_e": -0.02}, "neighbours_ang": "12 Ir at 2.701", "move_off_the_site_ang": 0.0, "bader_charge_e": 0.6, "moment_muB": 2.03, "segregation_on_the_coarser_mesh_eV": -0.088}}, {"height_ang": -2.23, "segregation_energy_eV": {"r2SCAN": -0.076, "PBEsol": -0.044, "RPBE": -0.051}, "r2SCAN": {"without_the_guest": {"stacking": "cubic", "neighbours_ang": "3 Ir at 2.710, 6 Ir at 2.719, 3 Ir at 2.727", "bader_charge_e": 0.01}, "neighbours_ang": "9 Ir at 2.696, 3 Ir at 2.706", "move_off_the_site_ang": 0.0, "bader_charge_e": 0.63, "moment_muB": 2.02, "segregation_on_the_coarser_mesh_eV": -0.078}}, {"height_ang": -4.44, "segregation_energy_eV": {"r2SCAN": 0.01}, "r2SCAN": {"without_the_guest": {"stacking": "cubic", "neighbours_ang": "3 Ir at 2.710, 9 Ir at 2.720", "bader_charge_e": 0.0}, "neighbours_ang": "3 Ir at 2.690, 6 Ir at 2.698, 3 Ir at 2.703", "move_off_the_site_ang": 0.0, "bader_charge_e": 0.62, "moment_muB": 1.98, "segregation_on_the_coarser_mesh_eV": 0.011}}, {"height_ang": -6.66, "segregation_energy_eV": {"r2SCAN": 0.012}, "r2SCAN": {"without_the_guest": {"stacking": "cubic", "neighbours_ang": "12 Ir at 2.720", "bader_charge_e": 0.0}, "neighbours_ang": "9 Ir at 2.699, 3 Ir at 2.705", "move_off_the_site_ang": 0.0, "bader_charge_e": 0.61, "moment_muB": 1.98, "segregation_on_the_coarser_mesh_eV": 0.013}}, {"height_ang": -8.88, "role": "the reference", "stands_at_eV": 0.0, "r2SCAN": {"without_the_guest": {"stacking": "cubic", "neighbours_ang": "12 Ir at 2.719", "bader_charge_e": 0.0}, "neighbours_ang": "12 Ir at 2.700", "move_off_the_site_ang": 0.0, "bader_charge_e": 0.62, "moment_muB": 1.99}}], "change_in_the_fault's_energy_for_each_percent_of_those_sites_mJ_per_m2": {"about": "It's an estimate for dilute guests spread at random, with no segregation. One part sums the energies on the 5 atomic planes of Ir nearest the fault, and is uncertain by about 1.5, from the reference alone. The other is from the fault's own stress, as each per cent changes the lattice by −0.056%, taken as alike along all axes.", "r2SCAN": -5.0, "its_parts": {"from_the_sites": -5.5, "from_the_lattice": 0.5}}, "relaxation_volume_at_the_reference_from_the_cell's_pressure_r2SCAN_ang3": -2.4, "clean_fault_r2SCAN": {"energy_mJ_per_m2": 203, "expansion_along_the_normal_ang": 0.0, "volume_for_each_site_ang3": 14.22}, "perfect_crystal_r2SCAN": {"space_group": "Fm-3m (225)", "unstrained_cell_to_which_the_indices_refer": {"a_ang": 3.845, "b_ang": 3.845, "c_ang": 3.845, "alpha": 90.0, "beta": 90.0, "gamma": 90.0}, "bulk_modulus_at_fixed_shape_and_sites_GPa": 377}, "structures_r2SCAN": {"about": "The atoms are those nearest the guest, in Å from it, with z along the fault's normal.", "cell_ang": [[8.157, -4.709, 0.0], [0.0, 9.419, 0.0], [0.0, 0.0, 35.528]], "at_a_height_of_0.0_ang": ["Co 0.000 0.000 0.000", "Ir -1.349 0.779 -2.206", "Ir -1.349 0.779 2.206", "Ir 0.000 -1.557 -2.206", "Ir 0.000 -1.557 2.206", "Ir 1.349 0.779 -2.206", "Ir 1.349 0.779 2.206", "Ir 1.347 2.342 0.000", "Ir 2.702 -0.004 0.000", "Ir -1.355 -2.338 0.000", "Ir 1.355 -2.338 0.000", "Ir -2.702 -0.004 0.000", "Ir -1.347 2.342 0.000", "Ir -2.711 -1.565 -2.220", "Ir -2.711 -1.565 2.220", "Ir 2.711 -1.565 -2.220", "Ir 2.711 -1.565 2.220", "Ir 0.000 3.131 -2.220", "Ir 0.000 3.131 2.220", "Ir -1.358 -0.784 -4.430", "Ir -1.358 -0.784 4.430", "Ir 0.000 1.568 -4.430", "Ir 0.000 1.568 4.430", "Ir 1.358 -0.784 -4.430", "Ir 1.358 -0.784 4.430", "Ir -4.077 -2.354 0.000", "Ir 4.075 0.787 -2.221", "Ir 4.075 0.787 2.221", "Ir -2.719 3.136 -2.221", "Ir 0.000 4.707 0.000"], "at_the_reference": ["Co 0.000 0.000 0.000", "Ir 1.349 2.336 0.000", "Ir 2.698 0.000 0.000", "Ir -1.349 -2.336 0.000", "Ir 1.349 -2.336 0.000", "Ir -2.698 0.000 0.000", "Ir -1.349 2.336 0.000", "Ir 1.351 0.780 -2.205", "Ir -1.351 -0.780 2.205", "Ir 1.351 -0.780 2.205", "Ir 0.000 -1.560 -2.205", "Ir 0.000 1.560 2.205", "Ir -1.351 0.780 -2.205", "Ir 2.712 1.566 2.210", "Ir -2.712 -1.566 -2.210", "Ir 0.000 -3.131 2.210", "Ir 2.712 -1.566 -2.210", "Ir -2.712 1.566 2.210", "Ir 0.000 3.131 -2.210", "Ir 1.358 0.784 4.437", "Ir -4.077 -0.787 2.215", "Ir 2.720 3.137 -2.215", "Ir -2.720 -3.137 2.215", "Ir 4.077 0.787 -2.215", "Ir -1.358 -0.784 -4.437", "Ir -1.357 -3.924 -2.215", "Ir 0.000 -1.568 4.437", "Ir 1.358 -0.784 -4.437", "Ir 2.720 -3.137 2.215", "Ir 1.357 -3.924 -2.215"]}, "notes_on_the_results": {"doubts": ["In PBEsol the largest moments at the main sites are 1.15, 1.31 and 1.28 μB, unlike r²SCAN's, so its energies are of another magnetic state."]}, "run_times": ["r²SCAN relaxation of the perfect crystal, in the DFT code (1 atoms): 14 s on 8 vCPUs (AMD EPYC).", "r²SCAN relaxation of a fault, with single points of it and of the perfect crystal, in the DFT code, in which at least one calculation stopped for want of memory (16 atoms): 831 s on 16 vCPUs (AMD EPYC).", "a search of a guest's sites and forms on the learned potential PET-MAD (192 atoms): 67 s on 16 vCPUs (AMD EPYC).", "r²SCAN runs of the wide cell without a guest, in the DFT code (192 atoms): 174 s on 16 vCPUs (AMD EPYC).", "r²SCAN runs of the wide cell without a guest, in the DFT code (192 atoms): 569 s on 32 vCPUs (AMD EPYC).", "r²SCAN relaxation and single point of a guest at one site, in the DFT code, 5 runs (192 atoms): 1,575 to 2,587 s each on 32 vCPUs (AMD EPYC, Intel Xeon).", "PBEsol search for the perfect crystal's volume, in the DFT code (1 atoms): 5 s on 8 vCPUs (AMD EPYC).", "PBEsol single points on r²SCAN's structures, in the DFT code, 2 runs (192 atoms): 886 to 2,403 s each on 16 vCPUs (AMD EPYC, Intel Xeon).", "PBEsol single points on r²SCAN's structures, in the DFT code (192 atoms): 1,487 s on 32 vCPUs (AMD EPYC).", "RPBE search for the perfect crystal's volume, in the DFT code (1 atoms): 4 s on 8 vCPUs (AMD EPYC).", "RPBE single points on r²SCAN's structures, in the DFT code, 2 runs (192 atoms): 932 to 1,702 s each on 16 vCPUs (AMD EPYC, Intel Xeon).", "RPBE single points on r²SCAN's structures, in the DFT code (192 atoms): 1,048 s on 32 vCPUs (AMD EPYC)."]}